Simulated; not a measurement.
{"formula": "Co14NiPt", "space_group": "Amm2", "property": "relaxed structure and formation energy", "method": {"name": "r²SCAN", "program": "dft", "known_error": "On magnetic metals in our tests, it missed measured formation enthalpies by 0.08 eV per atom and volumes by 2% on average. Its competing phases and elements may have used any of our builds. Put on one zero, their energies agreed within 0.13 meV per atom in nine of ten, but about one magnetic run in fifty ended in another state."}, "notes": ["A learned potential took the relaxation's first steps, and DFT finished it. No distortion of lower symmetry was looked for, except any that an order of spins or orbitals brings, so the crystal may be unstable against one.", "The values with spin–orbit coupling rest on a further run, with no atom moved and the spins started along c. All the others leave it out.", "The hull is built from a list of measured and predicted phases of these elements, in the same method. Most of those were relaxed by a learned potential and then loosely by DFT, which in a few left the potential's cell as it was.", "In our tests the cohesive energies of 22 transition metals missed by 0.4 eV per atom on average, and a compound carries its elements' errors in proportion.", "The states at the Fermi level are averaged over about 0.1 eV.", "A label such as Co1 counts that element's sites, in the structure's order.", "The formation energy is relative to ferromagnetic fcc Co (lower in r²SCAN than its usual form), ferromagnetic fcc Ni and fcc Pt.", "Our list of phases has no other structure of this formula, so none was compared.", "r²SCAN puts the magnetic metals Cr, Fe and Co too low in energy beside many of their compounds, so one that has been made can seem unstable, most of all where that element is among its competing phases. In our tests, the formation energies of CoSb, Co₂P, Zr₂Co, HfCo₂, FeGe, FeSi and Cr₃Si lay about 0.1 to 0.2 eV per atom above measured ones, but those of Pt's alloys with Cr or Fe (CrPt₃, FePt, FePt₃ and Fe₃Pt) lay about as far below.", "r²SCAN can give a metal moments that are too large, or that the real one lacks, and can choose the wrong order."], "structure": {"cell": {"a": 8.101, "b": 4.985, "c": 8.716}, "sites": [["Co", "2a", 0, 0, 0.0021], ["Co", "2a", 0, 0, 0.5], ["Co", "4c", 0.2427, 0, 0.6673], ["Co", "4c", 0.2498, 0, 0.1661], ["Co", "4d", 0, 0.2485, 0.2496], ["Co", "4e", 0.5, 0.2485, 0.7512], ["Co", "8f", 0.2443, 0.2455, 0.9139], ["Ni", "2b", 0.5, 0, 0.9997], ["Pt", "2b", 0.5, 0, 0.5003]], "relaxed_in": "r²SCAN", "before_relaxation": {"source": "a calculated one from the Alexandria database", "space_group": "Amm2", "cell": {"a": 8.137, "b": 5.053, "c": 8.779}, "sites": [["Co", "2a", 0, 0, 0], ["Co", "2a", 0, 0, 0.4986], ["Co", "4c", 0.2444, 0, 0.6679], ["Co", "4c", 0.2497, 0, 0.1656], ["Co", "4d", 0, 0.2483, 0.2486], ["Co", "4e", 0.5, 0.2493, 0.7494], ["Co", "8f", 0.2436, 0.2457, 0.9141], ["Ni", "2b", 0.5, 0, 0.998], ["Pt", "2b", 0.5, 0, 0.4986]]}}, "values": {"formation_energy_eV_per_atom": 0.003, "energy_above_hull_meV_per_atom": 37, "cohesive_energy_eV_per_atom": 4.78, "band_gap_eV": 0.0, "states_at_fermi_level_per_eV_per_atom": 0.81, "unenhanced_sommerfeld_coefficient_mJ_per_K2_per_mol_of_atoms": 1.91, "density_g_per_cm3": 10.18, "volume_Å3_per_atom": 11.0, "magnetic_order": "ferromagnetic", "kind_of_order_is_decided_in_this_method": true, "net_moment_μB_per_formula_unit": 26.11, "formation_energy_with_spin_orbit_eV_per_atom": 0.002, "band_gap_with_spin_orbit_eV": 0.0, "states_at_fermi_level_with_spin_orbit_per_eV_per_atom": 0.8, "dimensions_of_bonding": 3, "is_polar": true, "nearest_neighbours_Å": {"Co–Co": 2.44, "Ni–Pt": 2.49}, "neighbours": {"Co1, Co2 and Co5": "12 Co at 2.44 to 2.53 Å [anticuboctahedron]", "Co3": "11 Co at 2.44 to 2.55 Å and 1 Pt at 2.54 Å [anticuboctahedron]", "Co4": "11 Co at 2.48 to 2.52 Å and 1 Ni at 2.49 Å [anticuboctahedron]", "Co6": "8 Co at 2.48 to 2.53 Å, 2 Ni at 2.49 and 2.53 Å and 2 Pt at 2.51 Å [anticuboctahedron]", "Co7": "10 Co at 2.44 to 2.55 Å, 1 Ni at 2.52 Å and 1 Pt at 2.54 Å [anticuboctahedron]", "Ni": "2 Pt at 2.49 Å and 10 Co (4 at 2.49, 4 at 2.52 and 2 at 2.53 Å) [anticuboctahedron]", "Pt": "2 Ni at 2.49 Å and 10 Co (4 at 2.51 and 6 at 2.54 Å) [anticuboctahedron]"}, "lowest_mixture_of_other_formulas": [{"formula": "Co", "share_of_atoms": 0.5}, {"formula": "Co3Ni", "space_group": "P6_3/mmc", "share_of_atoms": 0.25, "formation_energy_eV_per_atom": -0.021, "structure_is_from": "the Materials Project"}, {"formula": "Co3Pt", "space_group": "P6_3/mmc", "share_of_atoms": 0.25, "formation_energy_eV_per_atom": -0.117, "structure_is_from": "the Materials Project"}], "energy_above_that_mixture_meV_per_atom": 37}, "run_times": {"relaxation_and_ground_state": ["The learned potential PET-OMat, first guess at the structure, which DFT may not use (16 atoms): 11 s on 4 vCPUs (AMD EPYC).", "r²SCAN single point, 2 runs (16 atoms): 58 s (48 k-points, spin-polarised) and 76 s (256 k-points, light settings) on 4 vCPUs.", "r²SCAN single point, 55 runs (spin-polarised): from 23 s to 4.5 min (both of those: 16 atoms, 256 k-points, light settings) on 16 vCPUs, summing to 75 min.", "r²SCAN relaxation, 7 runs (16 atoms, spin-polarised): from 56 s (240 k-points, 2 steps) to 6.9 min (1,183 k-points, 6 steps) on 16 vCPUs (Intel Xeon), summing to 22 min.", "r²SCAN single point with band energies (16 atoms, 1,296 k-points, bands at 223 k-points, spin-polarised): 5.8 min on 16 vCPUs (Intel Xeon).", "r²SCAN single point with density of states (16 atoms, 108 k-points, 864-point k-mesh for the density of states, spin-polarised): 27 s on 16 vCPUs (AMD EPYC).", "r²SCAN+SOC single point with density of states (16 atoms, 108 k-points, 864-point k-mesh for the density of states): 5.0 min on 16 vCPUs (Intel Xeon).", "Together these used 29 vCPU-hours."]}}